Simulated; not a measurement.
{"formula": "Cs2AgSbCl6", "space_group": "Fm-3m", "property": "relaxed structure and ground state", "method": {"name": "r²SCAN", "program": "dft", "spin_orbit_shift_from": {"band gap": "r²SCAN+SOC", "formation energy": "r²SCAN+SOC"}, "in_general": "The crystal is relaxed with density functional theory in a plane-wave PAW code, using r²SCAN, a meta-GGA functional, with spin. DFT starts from a learned potential's guess (PET-MAD or PET-OMat) where that lies near the starting structure, and from the starting structure too where the guess goes far. A few collinear magnetic orders are tried wherever a moment survives, and the relaxation keeps the starting symmetry unless such an order lowers it. All this is at 0 K, for perfectly ordered crystals, without zero-point energy, spin–orbit coupling, a Hubbard U or long-range dispersion forces."}, "structure": {"cell": {"a": 10.71}, "sites": [["Cs", "8c", 0.25, 0.25, 0.25], ["Ag", "4a", 0, 0, 0], ["Sb", "4b", 0.5, 0.5, 0.5], ["Cl", "24e", 0.2521, 0, 0]], "relaxed_in": "r²SCAN", "starting_structure": "a measured one from the Crystallography Open Database", "before_relaxation": {"space_group": "Fm-3m", "cell": {"a": 10.664}, "sites": [["Cs", "8c", 0.25, 0.25, 0.25], ["Ag", "4a", 0, 0, 0], ["Sb", "4b", 0.5, 0.5, 0.5], ["Cl", "24e", 0.2537, 0, 0]]}}, "values": {"volume_Å3_per_atom": 30.71, "density_g_per_cm3": 3.83, "formation_energy_eV_per_atom": -1.524, "cohesive_energy_eV_per_atom": 2.98, "band_gap_eV": 1.64, "least_direct_gap_eV": 2.68, "formation_energy_with_spin_orbit_eV_per_atom": -1.519, "band_gap_with_spin_orbit_eV": 1.6, "magnetic_order": "none"}, "measured": ["Measured at 213 K: a = 10.664 Å (Tran et al., Materials Horizons, 2017; COD 1546185). The relaxed volume is 1.3% larger. In the measured cell, the relaxed fractional coordinates put every atom within 0.02 Å of its measured place."], "notes_on_the_results": {"notes": ["Relaxed Cs₂AgSbCl₆: space group Fm-3m, 10 atoms in the primitive cell, 30.71 Å³ per atom, 3.83 g/cm³", "Neighbours: Cs has 12 Cl at 3.79 Å [CsCl₁₂ cuboctahedron]. Ag has 6 Cl at 2.70 Å [AgCl₆ octahedron]. Sb has 6 Cl at 2.65 Å [SbCl₆ octahedron]. Cl has 1 Sb at 2.65 Å, 1 Ag at 2.70 Å (Sb–Cl–Ag 180°) and 4 Cs at 3.79 Å.", "Formation energy: −1.524 eV per atom, from bcc Cs (space group Im-3m), fcc Ag (space group Fm-3m), rhombohedral Sb (space group R-3m) and Cl₂ molecules.", "Magnetism: no moments survive from a start with parallel spins.", "Band gap (r²SCAN): 1.64 eV, indirect, from X to L. The least direct gap is 2.68 eV, at a point near k = (0.78, 0.44, 0.22). Here k is in the reciprocal axes of the conventional cell.", "Band gap in r²SCAN, with spin–orbit coupling: 1.60 eV, against 1.64 eV without it. With it the least direct gap is 2.61 eV.", "In r²SCAN the coupling raises the formation energy by 0.005 eV per atom, to −1.519."]}, "run_times": {"this_calculation": ["r²SCAN single point, 3 runs (10 atoms): from 5 s (3×3×3 k-mesh) to 9 s (3×3×3 k-mesh, spin-polarised) on 4 vCPUs, summing to 20 s.", "r²SCAN relaxation (10 atoms, 3×3×3 k-mesh, 3 steps): 8 s on 4 vCPUs (Intel Xeon).", "r²SCAN single point with band energies, 2 runs (10 atoms, 3×3×3 k-mesh): 7 s (bands at 22 k-points) and 7 s (bands at 14 k-points) on 4 vCPUs.", "r²SCAN+SOC single point with band energies (10 atoms, 3×3×3 k-mesh, bands at 7 k-points): 17 s on 4 vCPUs (Intel Xeon).", "Together these used 3.9 vCPU-minutes."]}}